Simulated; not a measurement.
{"property": "core-level binding energies and their shifts (XPS)", "surface": "amorphous Si₂N₂O with 1.7 NH₂, 3.4 OH and 3.4 NH per nm²", "species": "MeSO3H (methanesulfonic acid), after a reaction on the surface. It is split into CH3O3S (with no bond to the surface) and H (bonded to the surface's N). Within the adsorbate 1 O–H bond opened.", "structure_from": "r²SCAN+rVV10 in our DFT code relaxed it, after a search with a learned potential. That search was for the whole adsorbate and met this product on the way, so other products may lie lower, and the barrier to it wasn't calculated. In that functional it lies at -1.50 eV from the clean slab and the free adsorbate.", "slab": "The slab was cut from a glass that learned NEP potentials quenched from the melt, and that r²SCAN+rVV10 relaxed to zero stress. Its lower part is held, and the cut bonds there are capped with H. The learned PET-MAD-S 1.6 annealed both the glass and the slab's top, and r²SCAN+rVV10 then chose among several forms. Here its cell has 38 N, 21 O, 35 Si, 28 H, C and S in all, on 1.18 nm², which makes 0.85 of the added species per nm². This is one patch of 1.2 nm² of one glass, whose sites differ from each other and from other patches'. Its top has tetrahedra that share an edge, which may be unusually reactive. The clean face is metastable, as a rearranged form of a slab of 115 atoms lies about 2.6 eV lower in r²SCAN+rVV10.", "definition": "A binding energy is the energy that takes one electron out of that atom's core shell, with the other electrons relaxed and the nuclei held, as in the main line of an X-ray photoelectron spectrum (XPS). It counts from the clean face's vacuum level, with the substrate's own lines held where they are on the clean face, as spectra are aligned in practice. A measured spectrum counts from the sample's Fermi level, and so lies several eV lower, so it's the distances between the lines here, the substrate's included, that compare with one. A shift is this line less the other, so that a positive one is a higher binding energy. Its initial-state part is the change in the depth of the shell's Kohn–Sham level without a hole, and its final-state part is the rest, which is negative where the hole is better screened. Satellites, multiplets and vibrations are left out.", "method": "Plane-wave PAW DFT in VASP 6.6.1, in r²SCAN, HSE06 and PBEsol, all on that one structure, with a cutoff of 450 eV, real-space projectors, Gaussian smearing of 0.05 eV, the Γ point, and the Coulomb kernel cut off across the vacuum. The PAW files are N_GW, O, Si_GW, H, C and S_GW. Each energy is the difference of two self-consistent total energies, with and without the hole (ΔSCF). The hole is spherical and has no spin, and the rest of the core is frozen. The runs have no spin. The electron leaves the slab. Our own classical correction turns the thin slab, with a hole in every cell, into a thick solid with one hole. It treats the hole as a charge in a layered dielectric (after Komsa and Pasquarello, Phys. Rev. Lett. 110, 095505, 2013), whose permittivity is the slab's own answer to a field in r²SCAN. With a hole the bands' fillings are held, with few or no empty bands, so VASP's warnings of too few bands and of their order are expected. The energy is minimised until a step gains under 3 meV, or for at most 16 steps (twice, if those still gain over 30), in PBEsol from the ground state's orbitals, and then in each other functional from the last one's. That aims at the state which grows out of the ground state, though where the hole pulls an empty level down, electrons can drift into it. Charges are Bader's, from critic2, and count the hole's own. They're only a rough guide to a shift, since a hole makes its atom's basin swell, and the border between two atoms of one element moves easily. So a species' gain of Bader electrons overstates what the hole draws from the slab, most of all where its atom is bonded to the surface. A bond here is a distance within about 0.4 Å of the sum of two covalent radii.", "scale": "The calculation gives only differences, so each functional is made to match one measured line of each element, which no shift depends on: S 2p3/2 at 170.2 eV in H2S gas (as given by Jolly, 1980); O 1s at 539.9 eV in H2O gas (as given by Ozaki et al., 2016); C 1s at 290.84 eV in CH4 gas (as given by Wang and Chong, 2025); N 1s at 405.52 eV in NH3 gas (as given by Jana and Herbert, 2023); Si 2p3/2 at 107.1 eV in SiH4 gas (our estimate from the 107.3 eV that Ozaki et al., 2016 give for Si 2p, which we take for the doublet's centre).", "known_errors": "Our lab check was on OH, water and small molecules on oxides, half of them on TiO₂. r²SCAN missed 14 measured shifts between two lines of one element in one sample by 0.30 eV on average, or 11% of their mean size (HSE06 by 0.31 eV and PBEsol by 0.29 eV), and by 1.1 at most, and had the right sign in 14 of the 14 of 0.2 eV or more. It missed 4 distances between lines of unlike elements by 0.34 eV on average, or 0.16% (HSE06 by 0.26 eV and PBEsol by 0.53 eV), and by 0.5 at most. That met our own marks. It had no case like this one, with such a species on this sort of substrate, so these values' errors may be larger. On the molecules by which we chose the PAW files, r²SCAN's shifts differed on average from those of all-electron PySCF, whose whole core relaxes, by 0.29 eV for S (6%; 6 molecules; 0.05 eV in the final-state part alone), 0.03 eV for O (2%; 8 molecules; 0.05 eV in the final-state part alone), 0.05 eV for C (1%; 10 molecules; 0.03 eV in the final-state part alone), 0.04 eV for N (1%; 8 molecules; 0.02 eV in the final-state part alone) and 0.18 eV for Si (7%; 6 molecules; 0.11 eV in the final-state part alone). In tests on a few insulators and semiconductors, a line moved by 0.03 eV on average and 0.16 at most with the holes twice as far apart, at the same coverage (21 holes, in PBEsol); by 0.03 eV on average and 0.10 at most with a thicker slab (9 holes, in PBEsol); by 0.01 eV on average and 0.08 at most with a finer k-mesh (15 holes, in PBEsol); by 0.03 eV on average and 0.13 at most with a cutoff of 600 eV and exact projectors (9 holes, in r²SCAN). Between our thin slabs of one compound, the distance of the substrate's own lines from each other varies by up to about 0.4 eV (0.7 in SrTiO₃). No shift of a surface species from a free molecule was checked against measurements, and such a one also has the error of the face's vacuum level. The lines are for this coverage, and include the field of the species in the other cells. In three PBEsol tests outside metals, a quarter of the coverage moved a line by 0.14 to 0.37 eV, or 14 to 27% of the species' change to the vacuum level. A line also depends on its structure: bonds 0.02 Å shorter moved one molecule's Hf 4f by 0.22 eV.", "substrate": {"about": "Its own lines are of a hole on one atom near the clean slab's middle, which is only 5 Å under its outermost atoms, moved by their initial-state shifts to the mean of that element's atoms there.", "binding_energy_eV": {"Si 2p3/2": {"r²SCAN": 106.66, "HSE06": 106.7, "PBEsol": 106.46}, "N 1s": {"r²SCAN": 402.2, "HSE06": 402.26, "PBEsol": 402.29}, "O 1s": {"r²SCAN": 536.35, "HSE06": 536.32, "PBEsol": 536.35}}, "standard_deviation_of_those_atoms'_levels_in_r²SCAN_eV": {"Si": 0.25, "N": 0.28, "O": 0.31}, "electronic_permittivity_in_the_slab's_middle_in_r²SCAN": 3.3, "change_of_the_vacuum_level_from_the_clean_face's_in_r²SCAN_eV": 0.33}, "lines": [{"line": "S 2p3/2", "atom": "S1", "which_is": "S in CH3O3S (which has no bond to the surface), bonded to 3 O and C", "atoms_like_it_with_itself": 1, "bond_lengths_ang": {"O": [1.45, 1.47, 1.48], "C": [1.77]}, "hydrogen_bonds": ["accepted from N, 2.65 Å from the H"], "height_over_the_clean_face's_outermost_heavy_atom_ang": 0.9, "binding_energy_eV": {"r²SCAN": 172.51, "HSE06": 172.68, "PBEsol": 172.18}, "shifts": [{"from": "free MeSO3H's S bonded to 3 O and C", "eV": {"r²SCAN": -2.35, "HSE06": -2.4, "PBEsol": -2.37}, "initial-state_part_in_r²SCAN_eV": -1.15, "final-state_part_in_r²SCAN_eV": -1.2}], "in_r²SCAN": {"bader_charge_without_and_with_the_hole_e": [3.24, 2.39], "species'_gain_of_bader_electrons_with_the_hole": 0.1, "correction_for_the_hole's_images_already_included_eV": 3.0}}, {"line": "O 1s", "atom": "O2", "which_is": "O in CH3O3S (which has no bond to the surface), bonded to S", "atoms_like_it_with_itself": 3, "bond_lengths_ang": {"S": [1.47]}, "hydrogen_bonds": ["accepted from O, 1.68 Å from the H", "accepted from N, 2.04 Å from the H"], "height_over_the_clean_face's_outermost_heavy_atom_ang": 0.6, "binding_energy_eV": {"r²SCAN": 536.19, "HSE06": 536.16, "PBEsol": 536.25}, "shifts": [{"from": "the substrate's own line", "eV": {"r²SCAN": -0.16, "HSE06": -0.16, "PBEsol": -0.1}, "initial-state_part_in_r²SCAN_eV": -0.59, "final-state_part_in_r²SCAN_eV": 0.43}, {"from": "free MeSO3H's O bonded to S", "eV": {"r²SCAN": -2.25, "HSE06": -2.29, "PBEsol": -2.27}, "initial-state_part_in_r²SCAN_eV": -0.93, "final-state_part_in_r²SCAN_eV": -1.32}], "in_r²SCAN": {"bader_charge_without_and_with_the_hole_e": [-1.38, -0.77], "species'_gain_of_bader_electrons_with_the_hole": 0.11, "range_of_the_like_atoms'_initial-state_shifts_from_this_one_eV": [-0.23, 0.05], "correction_for_the_hole's_images_already_included_eV": 2.97}}, {"line": "C 1s", "atom": "C3", "which_is": "C in CH3O3S (which has no bond to the surface), bonded to 3 H and S", "atoms_like_it_with_itself": 1, "bond_lengths_ang": {"H": [1.09, 1.09, 1.09], "S": [1.77]}, "height_over_the_clean_face's_outermost_heavy_atom_ang": 2.6, "binding_energy_eV": {"r²SCAN": 290.14, "HSE06": 290.19, "PBEsol": 290.1}, "shifts": [{"from": "free MeSO3H's C bonded to 3 H and S", "eV": {"r²SCAN": -1.99, "HSE06": -2.02, "PBEsol": -2.0}, "initial-state_part_in_r²SCAN_eV": -1.09, "final-state_part_in_r²SCAN_eV": -0.9}], "in_r²SCAN": {"bader_charge_without_and_with_the_hole_e": [-0.15, -1.19], "species'_gain_of_bader_electrons_with_the_hole": 0.08, "correction_for_the_hole's_images_already_included_eV": 3.21}}, {"line": "N 1s", "atom": "N4", "which_is": "surface N bonded to 2 H and 2 Si", "atoms_like_it_with_itself": 1, "bond_lengths_ang": {"H": [1.03, 1.07], "Si": [1.79, 1.79]}, "hydrogen_bonds": ["donated to N, 2.13 Å from the H", "donated to S, 2.65 Å from the H", "donated to O, 1.59 Å from the H"], "height_over_the_clean_face's_outermost_heavy_atom_ang": -2.1, "binding_energy_eV": {"r²SCAN": 404.31, "HSE06": 404.4, "PBEsol": 404.25}, "shifts": [{"from": "the substrate's own line", "eV": {"r²SCAN": 2.11, "HSE06": 2.14, "PBEsol": 1.96}, "initial-state_part_in_r²SCAN_eV": 1.62, "final-state_part_in_r²SCAN_eV": 0.49}], "in_r²SCAN": {"bader_charge_without_and_with_the_hole_e": [-1.88, -1.6], "correction_for_the_hole's_images_already_included_eV": 2.59}}], "agreement_of_the_functionals": {"shifts_whose_sign_they_agree_on": 4, "shifts_whose_sign_they_disagree_on": 0, "other_shifts_within_0.1_eV_of_zero_in_one_or_more": 1, "their_mean_span": "0.07 eV, or 4% of the shifts' mean size"}, "clean_face's_top_atoms'_binding_energies_in_r²SCAN_eV": ["O bonded to H and Si, 1.0 Å deep: 537.09", "O bonded to H and Si, 0.4 Å deep: 537.96", "N bonded to H and 2 Si, 1.9 Å deep: 402.54", "N bonded to H and 2 Si, 1.5 Å deep: 403.23", "N bonded to 2 H and Si, 0.0 Å deep: 403.89", "N bonded to 3 Si, 2.8 Å deep: 402.23", "O bonded to 2 Si, 2.8 Å deep: 536.64"], "structure": {"about": "In Å, with z along the outward normal. The atoms with lines are numbered, and the rest of the species and the slab's nearest atoms follow.", "cell_ang": [[10.922, 0.0, 0.0], [0.068, 10.791, 0.0], [0.0, 0.0, 25.0]], "atoms": ["S1 0.00 0.00 0.00", "O2 1.44 0.07 -0.31", "C3 -0.12 -0.41 1.72", "N4 0.18 -2.04 -3.05", "O -0.66 -1.11 -0.72", "O -0.68 1.27 -0.19", "H 0.36 0.38 2.29", "H 0.38 -1.36 1.88", "H -1.17 -0.49 1.97", "H -0.23 -2.97 -2.96", "H -0.10 -1.58 -2.13", "H 2.28 -0.99 -1.30", "Si -0.61 -1.15 -4.38", "Si 1.96 -2.05 -3.28", "H 1.81 2.07 -0.54", "H -2.23 0.98 -1.52", "H -2.10 -3.17 -1.30", "O 2.68 -1.67 -1.90", "N 2.08 -0.83 -4.57", "N 2.32 -3.68 -3.70", "O -0.14 -1.83 -5.82", "N -2.26 -1.48 -4.28", "N -0.23 0.50 -4.16", "N -2.17 -3.49 -2.26", "N -2.50 1.36 -2.42", "H -1.26 3.96 -1.37", "N 1.96 2.97 -0.97", "H 1.56 3.69 -0.38", "Si -1.25 1.76 -3.51", "Si -3.19 -2.50 -3.20", "O 2.14 1.64 -3.29", "Si 1.45 0.82 -4.51", "N -0.10 3.03 -3.11"]}, "run_times": ["the ground state of a slab in VASP, in PBEsol and then r²SCAN and then HSE06, with its answer to a field (124 atoms): 936 s on 16 vCPUs (AMD EPYC).", "a core hole of a slab in VASP, in PBEsol and then r²SCAN and then HSE06, 4 runs (124 atoms): 537 to 990 s each on 16 vCPUs (AMD EPYC, Intel Xeon)."]}